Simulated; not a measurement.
{"defect": "a vacancy of O", "passivant": "N", "place": "1.1 Å into the amorphous Al₂O₃ from interface 1, SnO(001) under amorphous Al₂O₃", "stack": "amorphous Al₂O₃ on SnO(001)", "series": ["the passivants of one O vacancy (at O179, a vacancy of O) in a stack of amorphous Al₂O₃ on SnO(001), by the passivant"], "model": "The clean cell has 221 atoms and is 10.7 × 10.7 Å in the plane. It repeats 15 Å of SnO and 13 Å of amorphous Al₂O₃, with no vacuum. The periodic stack has 15 Å of SnO(001), at its own lattice, and 13 Å of amorphous Al₂O₃, with two abrupt interfaces and no hydrogen. The glass was melted and quenched between the crystal's faces, with springs to keep the crystal whole, on the learned potential NEP89, and then annealed on the learned potential PET-MAD, while a restraint kept the layers from polarising along the normal. This one was chosen from 8 that r²SCAN+rVV10 relaxed, by their energies, gaps, built-in fields and odd coordinations. r²SCAN+rVV10 aged it by keeping whichever of 350 local disturbances lowered it, and relaxed its atoms and its period. Every Sn keeps its four O neighbours, and the outer ones' lone pairs face the glass. Three of those bond to Al, at 2.65 to 2.96 Å, and no other bond crosses. The disorder of so small a cell leaves a built-in field of about 0.2 V/nm in the SnO, in r²SCAN+rVV10. It is one model of many possible local structures.", "method": "Plane-wave PAW DFT in our DFT code, with waves that fade out about a cutoff of 510 eV and end at 561, the one k-point (¼, ¼, ¼) and 0.01 eV of Gaussian smearing. The meta-GGA r²SCAN and the screened hybrid HSE06 each relaxed all the atoms, at a fixed lattice. In this stack r²SCAN has rVV10 and HSE06 has D3(BJ), and the others have no dispersion. The learned potential PET-MAD, which knows no charge, relaxed 48 starts of the bare defect and 48 with the passivant, and proposed their forms. Rough neutral single points, and then the relaxed states' orbitals, suggested which charges could be stable with the Fermi level between about -1.6 and 2.4 eV on HSE06's scale below. No charge past ±4 was tried, nor past ±2 in a cell that differs from the clean one only by an O atom or an added H. r²SCAN relaxed the likeliest forms, and any that were built by rule, with the charge +2, +1 or 0 when bare and +4, +3, +2, +1, 0 or −1 with the passivant. In each charge that the bare defect or the passivated one held, it also relaxed any new form among the lowest two that another learned potential found from those forms and 32 or more distortions. For the bare and the passivated defect that search had two rounds, whose starts and forms are counted together, repeats included. The second had more and other distortions, and handed up to twice as many forms to r²SCAN. In the end each charge's Gaussian was moved across the layers from the defect's centre, by its fitted dipole over that charge and by 4 Å at most. The dipole was fitted again there, and that correction is the one used unless it gave a lower energy. The forms were then ranked again. HSE06 relaxed the lowest of them, and further starts. Each charge's lowest state was then solved again with a free spin and a search for lower electronic states. A charge counts only if it stays at the defect, and its periodic images are removed by this study's own solution of Komsa and Pasquarello's model for layered dielectrics. The single points are only of the charges that HSE06 holds. So small a cell can't show a shallow level. A layer's band edges are calculated apart, in the same functional on a k-mesh, and lined up by the potential at its inner atoms. They are the bulk material's, and lack a thin layer's confinement, though a monolayer's are those of the lone sheet. A crystal's have r²SCAN's shift from spin–orbit coupling, which nothing else has, and a glass's lie in the tails of its bands. No energy has vibrations or temperature.", "known_errors": "Against 10 measured activation energies of H₂'s reaction with dangling bonds and of the H's loss, with zero-point terms, HSE06 was 0.35 eV off on average (16% of their size). That missed our marks, but beat predicting no change between like cases. The others' mean misses were: HISS 0.36 eV (17%), r²SCAN 0.39 eV (18%). At the Si and Ge of a channel, its barriers counted from H₂ in the gas were on average 0.33 eV too low (21%), and its energies to free an H atom 0.48 eV too high (18%). Some of the measured barriers count from H₂ dissolved in the oxide, which could move that first error by 0.1 eV (6%) either way. Those are all in Si, SiGe, SiC or SiO₂, and no other material's, passivant's or step's energy was checked. r²SCAN's anharmonic X–H stretches were on average 2.6% from 12 measured ones, some of them on free surfaces. That failed our check, as it did no better between like cases than predicting no change. Against 10 measured levels of dangling bonds at Si and SiC under SiO₂, HSE06 was 0.58 eV off on average (28% of the gap). That failed our check, as it did no better between like cases than predicting no change. On Si its +1/0 levels were on average 0.31 eV too low (28%), and its 0/−1 levels 0.13 eV too high (12%). On SiC those of a C adatom over a second-layer C, which may not be the measured centre, were 2.01 eV too high (62%). Against 46 measured levels of main-group defects in bulk crystals, placed in the middle of such stacks' channels, HSE06 gave a value for 43, and was 0.13 eV off on average (7% of the gap). That missed our marks, but beat predicting no change between like cases. Against 24 measured levels of transition metals placed likewise, HSE06 was 0.18 eV off on average (13% of the gap). That passed our check. Against 9 measured levels in insulators, which are less surely assigned, HSE06 gave a value for 7, and was 0.54 eV off on average (8% of the insulator's calculated gap), mostly too low. That missed our marks, but beat predicting no change between like cases. Against 36 measured valence offsets at insulators, HSE06 was 0.73 eV off on average (36% of their size), mostly too low. That missed our marks, but beat predicting no change between like cases. HSE06's isotropic hyperfine couplings were a median of 22% from 9 measured ones. That missed our marks, but beat predicting no change between like cases. A 4×4 k-mesh moved r²SCAN's formation energies of seven defects by up to 0.03 eV (about 1%) in a stack on Si that is 12 Å wide, and a Si vacancy's by 0.18 eV (about 5%) in one of 11 Å. The search for forms had one round unless the method says two, and it can miss a lower one, above all in a glass. After one round, a harder search put some charge over 0.1 eV lower in r²SCAN in 18 of 70 random defects, by 0.55 eV on average (19% of those formation energies) and up to 1.3. After two, a third round did so in 8 of 50 others, by 0.47 eV on average (23% of those formation energies) and up to 1.0. A state with fewer than two unpaired electrons had our DFT code's light search for lower electronic states, and its standard one lowered none of 180 such states. In 139 defects, VASP's r²SCAN levels on the same structures differed by 0.02 eV on average (0.8% of the first layer's HSE06 gap). In 73 cases drawn at random, a wider search from another seed found a passivated form over 0.1 eV lower in r²SCAN for 21, by up to 3.44 eV (74% of its binding energy). In 69 cases, VASP's r²SCAN binding energy on the same structures differed by 0.03 eV on average (0.5%).", "notes": ["Bare: No vacancy was annealed. An ionic glass can close up around an ionised one, so charge +2 may reach lower forms, which would raise its levels. In two bulk cells of amorphous IGZO, anneals gained 0.5 to 0.9 eV, though much of that may have been the glass's own ageing.", "Bare: The defect may have further levels in its own layer's wider gap, since a charge whose orbital lies in the bands of SnO can't be kept on it here.", "Bare: At a level outside the gap of SnO, one of the two charges would in time give its carrier to those bands. It stays at the defect here, since this thin cell's gap is wider or its own atoms hold it.", "With the passivant: None of the other charges that were tried gave HSE06 a deep level in that range. This cell can't show a shallow level.", "With the passivant: The defect may have further levels in its own layer's wider gap, since a charge whose orbital lies in the bands of SnO can't be kept on it here."], "conventions": "Edges, levels and orbitals count from each functional's own valence edge of SnO, where that layer comes nearest to the bare defect. A built-in field makes that edge vary with depth, which moves any energy that changes the charge. A binding energy is what it takes to remove the passivant, and a reaction energy is negative where passivation gives energy off. An energy at an edge or at mid-gap has the Fermi level there in SnO, and each defect in its lowest held charge. Atoms keep their numbers in the clean stack, added ones follow those, and z runs across the layers. Each near atom is at its periodic image nearest the defect, so a bond may cross the cell's edge. An IAO charge is an atom's charge in our DFT code's intrinsic atomic orbitals.", "band_edges_eV": {"HSE06": {"SnO": {"valence": 0.0, "conduction": 0.24}, "amorphous Al₂O₃": {"valence": -2.99, "conduction": 2.45}}, "HISS": {"SnO": {"valence": 0.0, "conduction": 0.4}, "amorphous Al₂O₃": {"valence": -3.59, "conduction": 2.92}}, "TASK": {"SnO": {"valence": 0.0, "conduction": 0.43}, "amorphous Al₂O₃": {"valence": -2.57, "conduction": 3.54}}, "r²SCAN": {"SnO": {"valence": 0.0, "conduction": -0.01}, "amorphous Al₂O₃": {"valence": -2.33, "conduction": 1.97}}, "G₀W₀ from HSE06, in the bulk crystal, on HSE06's scale, with no like correction to the defect's levels": {"known_error": "G₀W₀'s edges aren't shown to be better than the hybrids'. It has no vertex terms or vibrations, its gap of Si is 1.41 eV, or 26% over the 1.12 measured at room temperature, and a start from r²SCAN made seven crystals' gaps 6 to 15% narrower.", "SnO": {"valence": -0.73, "conduction": 0.07}}}, "binding_energy_eV": {"against a free N atom": {"at the valence edge": {"HSE06": 6.03, "HISS": 5.78, "r²SCAN": 6.36}, "at mid-gap": {"HSE06": 6.15, "HISS": 5.98, "r²SCAN": 6.36}, "at the conduction edge": {"HSE06": 6.27, "HISS": 6.18, "r²SCAN": 6.36}}}, "reaction_energy_at_mid-gap_eV": {"exchanging atoms with N₂ molecules": {"HSE06": -1.25, "HISS": -1.29, "r²SCAN": -1.56}, "from NH₃, giving off 3/2 H₂": {"r²SCAN": -0.57}}, "effect on the gap of SnO": {"bare, it is neutral across the gap; with the passivant, it has the charge −1 across the gap, as a fixed charge or an ionised acceptor": ["HSE06", "HISS"]}, "lowest_held_charges_as_the_Fermi_level_rises_through_that_gap": {"bare": {"HSE06": ["0"], "HISS": ["0"], "TASK": ["0"], "r²SCAN": ["0"]}, "passivated": {"HSE06": ["−1"], "HISS": ["−1"], "r²SCAN": ["−1"]}}, "charge_transition_levels_eV": {"bare": {"+1/0": {"HSE06": -0.79, "r²SCAN": -0.77}}, "passivated": "No deep level was found."}, "agreement_of_the_functionals": {"spread_of_the_binding_energy_at_mid-gap": "0.38 eV, or 6% of HSE06's binding energy", "all_give_the_reaction_with_the_elements_one_sign": true, "all_give_one_effect_on_the_gap": true}, "bare_at_mid-gap_in_HSE06": [{"charge": "0", "net_spin_moment_mu_B": 0, "atoms": [{"atom": "Al136", "bonds_angstrom": {"O199": 1.771, "O178": 1.835, "O215": 1.894, "Al131": 2.576}, "bond_angles_degrees": [84.8, 97.4, 97.6, 98.2, 123.9, 144.8], "iao_charge": 0.89, "iao_charge_in_the_clean_stack": 1.35}, {"atom": "Al131", "bonds_angstrom": {"O209": 1.818, "O189": 1.885, "O216": 1.902, "Al136": 2.576}, "bond_angles_degrees": [84.9, 84.9, 102.7, 104.3, 124.1, 131.5], "iao_charge": 0.94, "iao_charge_in_the_clean_stack": 1.35}, {"atom": "Al99", "bonds_angstrom": {"O184": 1.73, "O189": 1.779, "O203": 1.78, "O209": 1.814}, "bond_angles_degrees": [88.2, 89.4, 106.3, 112.2, 128.1, 132.3], "iao_charge": 1.38, "iao_charge_in_the_clean_stack": 1.35}, {"atom": "O151", "bonds_angstrom": {"Al103": 1.722, "Al142": 1.803, "Al110": 1.817}, "bond_angles_degrees": [93.1, 121.4, 132.2], "iao_charge": -0.92, "iao_charge_in_the_clean_stack": -0.9}, {"atom": "Al110", "bonds_angstrom": {"O186": 1.777, "O192": 1.785, "O198": 1.804, "O151": 1.817}, "bond_angles_degrees": [86.5, 91.6, 110.7, 114.2, 120.3, 128.5], "iao_charge": 1.39, "iao_charge_in_the_clean_stack": 1.35}, {"atom": "O152", "bonds_angstrom": {"Al145": 1.765, "Al120": 1.83, "Al122": 1.84}, "bond_angles_degrees": [97.7, 98.0, 149.7], "iao_charge": -0.92, "iao_charge_in_the_clean_stack": -0.87}, {"atom": "O213", "bonds_angstrom": {"Al108": 1.653, "Al104": 1.691}, "bond_angles_degrees": [157.3], "iao_charge": -0.96, "iao_charge_in_the_clean_stack": -0.92}, {"atom": "Al119", "bonds_angstrom": {"O200": 1.723, "O188": 1.788, "O177": 1.804, "O181": 1.812}, "bond_angles_degrees": [89.4, 100.7, 106.3, 111.0, 115.4, 126.9], "iao_charge": 1.35, "iao_charge_in_the_clean_stack": 1.34}], "distances_across_the_defect_angstrom": {"Al136–Al131": 2.58}, "new_bonds_angstrom": {"Al110–O151": 1.82, "Al131–Al136": 2.58}, "broken_bonds_angstrom": {"Al99–O151": 3.38, "Al110–O152": 2.88, "Al110–O213": 3.29, "Al119–O160": 2.59}, "largest_move_of_a_host_atom_angstrom": {"within 5 Å": 0.48, "beyond": 0.97}, "localised_orbitals": [{"eV": -1.54, "spin": "both", "filling": 1.0, "share_on_the_near_atoms": 0.64, "largest_shares": {"Al136": 0.2, "Al131": 0.2, "Sn48": 0.06, "O160": 0.04}}], "included_correction_for_periodic_images_eV": 0.0}], "passivated_in_HSE06": [{"charge": "−1", "net_spin_moment_mu_B": 0, "atoms": [{"atom": "N222", "bonds_angstrom": {"Al131": 1.799, "Al136": 1.81, "Sn48": 2.157}, "bond_angles_degrees": [105.3, 107.0, 131.3], "iao_charge": -1.12}, {"atom": "Sn48", "bonds_angstrom": {"N222": 2.157, "O90": 2.193, "O87": 2.241}, "bond_angles_degrees": [76.8, 92.4, 113.9], "iao_charge": 0.88, "iao_charge_in_the_clean_stack": 0.93}, {"atom": "O82", "bonds_angstrom": {"Sn42": 2.01, "Sn35": 2.108, "Sn40": 2.198}, "bond_angles_degrees": [105.3, 114.6, 131.6], "iao_charge": -0.87, "iao_charge_in_the_clean_stack": -0.85}, {"atom": "O92", "bonds_angstrom": {"Sn35": 2.07, "Sn41": 2.099, "Sn38": 2.108}, "bond_angles_degrees": [110.6, 112.2, 132.3], "iao_charge": -0.87, "iao_charge_in_the_clean_stack": -0.85}], "new_bonds_angstrom": {"Sn48–N222": 2.16, "Al131–N222": 1.8, "Al136–N222": 1.81}, "broken_bonds_angstrom": {"Sn48–O82": 3.08, "Sn48–O92": 3.14}, "largest_move_of_a_host_atom_angstrom": {"within 5 Å": 0.86, "beyond": 0.46}, "localised_orbitals": [{"eV": -0.92, "spin": "both", "filling": 1.0, "share_on_the_near_atoms": 0.62, "largest_shares": {"Sn48": 0.26, "N222": 0.2, "O87": 0.04}}], "included_correction_for_periodic_images_eV": 0.04, "near_atoms_angstrom": {"N222": [0.0, 0.0, 0.0], "Al131": [0.84, 0.87, 1.33], "Al136": [-1.1, -1.21, 0.77], "Sn48": [-1.08, 0.73, -1.72], "O189": [0.05, 0.36, 2.87], "O215": [-2.93, -0.8, 0.55], "O199": [-1.49, -2.7, -0.06], "O209": [0.41, 2.51, 1.77], "O90": [-0.04, -3.07], "O216": [2.64, 0.47, 1.8], "Sn46": [1.51, -1.98, -2.17], "O178": [-1.26, -1.85, 2.49], "O160": [1.36, -2.26, 2.31], "O87": [2.1, -3.03], "Al121": [2.52, -1.03, 2.79], "Al142": [-1.42, -0.37, 3.73], "Al124": [-3.32, -2.46, -0.24], "O82": [-2.79, -0.63, -3.88], "Sn40": [-1.08, -1.8, -4.6], "Sn42": [-3.85, -1.9, -2.73], "O92": [-2.71, 2.3, -3.9], "Sn41": [-3.72, 3.41, -2.43], "Sn38": [-1.01, 3.34, -4.58], "Sn35": [-3.94, 0.89, -4.79]}}], "higher_forms_with_the_passivant": {"charge −1": {"HSE06": [{"eV_higher": 0.05, "net_spin_moment_mu_B": 0, "new_bonds_angstrom": {"Sn48–N222": 2.12, "Al131–N222": 1.79, "Al136–O160": 1.91, "Al136–N222": 1.81}, "broken_bonds_angstrom": {"Sn48–O82": 3.13, "Sn48–O92": 3.21, "Al119–O160": 2.73, "Al136–O215": 2.85}}], "r²SCAN": [{"eV_higher": 0.1, "net_spin_moment_mu_B": 0, "new_bonds_angstrom": {"Sn46–N222": 2.18, "Al131–N222": 1.81, "Al136–N222": 1.82}, "broken_bonds_angstrom": {"Sn46–O68": 3.18, "Sn46–O84": 3.28}}]}}, "charges_tried_and_not_held_with_the_passivant": {"HSE06": {"0": "a hole lay in the stack's own filled states, wholly or in part"}, "r²SCAN": {"+4": "a hole lay in the stack's own filled states, wholly or in part", "+3": "a hole lay in the stack's own filled states, wholly or in part", "+2": "a hole lay in the stack's own filled states, wholly or in part", "+1": "the charge or a change of bonds went elsewhere in the stack", "0": "a hole lay in the stack's own filled states, wholly or in part"}}, "run_times": ["r²SCAN relaxation in our DFT code (221 atoms): 80 s on 16 vCPUs (AMD EPYC).", "search of the defect's forms with the learned potential PET-MAD, 4 runs (220 to 221 atoms): 190 to 308 s each on 16 vCPUs (AMD EPYC, Intel Xeon).", "r²SCAN single point with a search for lower states in our DFT code (221 atoms): 106 s on 16 vCPUs (AMD EPYC).", "r²SCAN rough single points on the proposed forms in our DFT code, 7 runs (220 to 221 atoms): 94 to 310 s each on 16 vCPUs (AMD EPYC, AMD EPYC 9755, Intel Xeon, Intel Xeon 6975P-C).", "r²SCAN relaxation in our DFT code, 35 runs (220 to 221 atoms): 11 to 38 s each on one H100.", "relaxations with a learned potential, and not DFT, 6 runs (220 to 221 atoms): 7 to 11 s each on one shared H100.", "r²SCAN single point with a search for lower states in our DFT code, 4 runs (220 to 221 atoms): 12 to 16 s each on one H100.", "HSE06 relaxation in our DFT code (221 atoms): 338 s on 16 vCPUs (AMD EPYC).", "HSE06 single point with a search for lower states in our DFT code (221 atoms): 36 s on one H200.", "HSE06 relaxation in our DFT code, 8 runs (220 to 221 atoms): 17 to 43 s each on one H100.", "HSE06 single point with a search for lower states in our DFT code, 4 runs (220 to 221 atoms): 34 to 38 s each on one H100.", "HISS single point with a search for lower states in our DFT code, 3 runs (220 to 221 atoms): 49 to 50 s each on one H100.", "HISS single point with a search for lower states in our DFT code (221 atoms): 60 s on one H200.", "TASK single point with a search for lower states in our DFT code, 2 runs (220 atoms): 11 to 14 s each on one H100.", "TASK single point with a search for lower states in our DFT code (221 atoms): 124 s on 16 vCPUs (AMD EPYC).", "single point with HSE06+D3(BJ) in our DFT code (4 atoms): 22 s on 16 vCPUs (Intel Xeon)."]}